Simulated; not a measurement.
{"formula": "BaMgF4", "space_group": "Cmc2_1", "property": "lattice thermal conductivity", "of": {"temperature_K": 600}, "method": {"name": "the phonons' Boltzmann equation with three-phonon, four-phonon and isotope scattering, and wave-like tunnelling between branches, on forces from r²SCAN", "program": "The DFT code, phono3py 4.13 and FourPhonon 1.3, with our own scripts for the force constants", "known_error": "In our tests near 300 K, some in PBEsol, crystals that were too anharmonic for this method or had imaginary modes came out at 0.3 to 4 times the measured value."}, "notes": ["An element's sites are numbered in the order in which the structure lists them.", "Wavevectors q are in the reciprocal axes of the conventional cell.", "The remaining notes are on the crystal's structure and ground state.", "The gap of a halide in r²SCAN is typically 25 to 35% too narrow, by our tests."], "caution": "Some of these results are doubtful; see the notes after them.", "values": {"conductivity_W_per_m_K": null}, "structure": {"cell": {"a": 4.124, "b": 14.477, "c": 5.819}, "sites": [["Ba", "4a", 0, 0.148, 0], ["Mg", "4a", 0, 0.4141, 0.0366], ["F", "4a", 0, 0.079, 0.5453], ["F", "4a", 0, 0.3039, 0.2337], ["F", "4a", 0, 0.333, 0.772], ["F", "4a", 0, 0.4753, 0.3462]], "relaxed_in": "r²SCAN", "starting_structure": "a measured one from the Crystallography Open Database"}, "ground_state": {"method": "r²SCAN", "program": "dft", "energy_above_hull_meV_per_atom": 4, "magnetic_order": "none"}, "notes_on_the_results": {"notes": ["The conductivity isn't settled, since at 600 K the calculated widths of its phonons are on average 14.3% of their frequencies, and we trust this perturbation theory only up to 8%. The fitted force constants give no imaginary phonon.", "The solution itself came to 1.16 W/(m K), as a mean over directions. That and the figures below may be far off, and count as no values. In our tests, crystals that were too anharmonic mostly came out at 0.4 to 0.9 times their measured conductivities, but CuI at 4 times. The force constants were fitted to the forces in 118 randomly displaced supercells, with Born charges found by perturbation theory with r²SCAN.", "By direction, the solution came to 1.32 W/(m K) along a, 0.94 along b and 1.22 along c.", "The heat capacity is 2.75 MJ/(m³ K). In displacements as large as classical thermal motion's, the cubic forces are 27% of the harmonic ones. The strongest bonds set that figure, which says little of a loosely held atom. Over all the modes, most of which carry little heat, the phonons' widths are on average 14.3% of their frequencies. Four-phonon collisions make 22% of the scattering of those that carry the heat.", "Half of the heat is carried by phonons below 45 cm⁻¹, and nine tenths below 298, in a spectrum that reaches 568. Half is carried by free paths of over 7.6 nm, in modes that hold 0.35% of the heat capacity. Half is carried by phonons that are faster than 2.5 km/s, and half by those that live longer than 2.6 ps. These medians follow whichever modes still carry the heat, so more scattering can raise them.", "By frequency, in steps of 50 cm⁻¹ from zero, the shares of the heat are 58, 12, 6, 5, 5, 5, 3 and 3%, with 4% above 400. By branch, counted from the lowest at each wavevector, the first 6 carry 10, 41, 15, 2, 1 and 2%, and the other 30 together 29%.", "These are the 8 modes with the largest shares of the heat on this mesh of 702 wavevectors, each with its number of equivalent wavevectors, its frequency, speed and lifetime, and their joint share: branch 2 at q = (1/13, 0, 0), ×2, 21 cm⁻¹, 3.3 km/s, 27 ps, 5.8%; branch 2 at q = (0, 0, 1/9), ×2, 22 cm⁻¹, 3.4 km/s, 24 ps, 5.5%; branch 2 at q = (0, 1/3, 1/9), ×4, 30 cm⁻¹, 3.0 km/s, 13 ps, 4.6%; branch 2 at q = (0, 1/3, 0), ×2, 21 cm⁻¹, 2.7 km/s, 22 ps, 4.1%; branch 3 at q = (0, 0, 1/9), ×2, 30 cm⁻¹, 4.6 km/s, 8.0 ps, 3.4%; branch 3 at q = (1/13, 0, 0), ×2, 34 cm⁻¹, 5.4 km/s, 4.7 ps, 2.7%; branch 2 at q = (1/13, 1/3, 0), ×4, 28 cm⁻¹, 3.0 km/s, 6.1 ps, 2.1%; branch 2 at q = (1/13, 1/3, 1/9), ×8, 32 cm⁻¹, 2.7 km/s, 4.2 ps, 2.0%. The modes nearest Γ also stand for the longer waves that the mesh misses, so their shares, and those of the lowest frequencies, depend on the mesh. The four-phonon rates are sampled at random, so the lifetime and share of a mode that is scattered mostly that way can be far off.", "It would be 18% higher without four-phonon scattering, the same with one isotope of each element, and the same by relaxation times, which treat every collision as resisting the flow. Tunnelling between modes gives 51% of it, or 0.59 W/(m K), which is left out of the shares of the heat above. Our own correction for the longest sound waves, which phono3py's mesh samples poorly, gives 8% of the conductivity. In grains of 100 nm, whose walls scatter every phonon, it is 1.07 W/(m K), or 92% as much. Of the heat in those grains, tunnelling aside, half is carried below 49 cm⁻¹ and nine tenths below 319, and the lowest three branches carry 60%. With the bulk crystal's tunnelling, the conductivity within such a grain is 1.22 W/(m K) along a, 0.87 along b and 1.11 along c. Tunnelling isn't calculated again for the mean values without four-phonon scattering, with one isotope of each element and in grains, but is held at 0.59 W/(m K).", "By the fitted force constants, the lowest optical mode at Γ is 56 cm⁻¹, with 58% of its kinetic energy on Ba and 38% on F (17% on F3); and the lowest mode of the waves that double the cell, at q = (1/2, 1/2, 1/2), is 32 cm⁻¹, with 77% of its kinetic energy on Ba and 22% on F (11% on F1). Under 40 cm⁻¹ the fit can be off by tens of cm⁻¹, and can hide a weak instability.", "At 600 K its phonons are strongly damped. Heat then also shifts their frequencies, which is left out, and can change the value by a third or more.", "A separate calculation of its harmonic spectrum, by frozen waves, found no imaginary mode at its own wavevectors."]}, "run_times": {"this_property": ["Drawing of randomly displaced supercells: 2 s on 4 vCPUs (AMD EPYC).", "r²SCAN single point, 83 runs: from 6 s (36 atoms, 6 k-points) to 51 s (60 atoms, 4 k-points) on 4 vCPUs, summing to 22 min.", "r²SCAN single point, 39 runs (60 atoms): from 5 s to 17 s (both of those: 2×2×2 k-mesh) on 16 vCPUs, summing to 5.8 min.", "r²SCAN DFPT permittivity and Born charges with their ground state (12 atoms, 48 k-points, further k-points of its own for the field's response): 16 s on 4 vCPUs (Intel Xeon 6975P-C).", "phono3py and FourPhonon, phonon Boltzmann transport with three-phonon scattering and randomly sampled four-phonon processes, after a fit of force constants to given forces (12 atoms, 702 three-phonon q-points): 3.9 min on 16 vCPUs (Intel Xeon).", "Together these used 4.0 vCPU-hours."]}}